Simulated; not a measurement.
{"reaction": "BCpMe2 → BMe2 + Cp", "what": "Loss of Cp from (cyclopentadienyl)dimethylborane as a radical, in the gas", "ligands": {"Cp": "cyclopentadienyl", "Me": "methyl"}, "about": "Each species is calculated as one uncharged molecule in vacuum, in its lowest form found, whatever its form in a real solid, liquid or vapour. Molecules are chosen to fill series, and some have never been made.", "series": ["Loss of Cp from MCpMe2 as a radical, in the gas", "Loss of X from BMe2X as a radical, in the gas"], "method": {"program": "The DFT code, in Gaussian basis sets, with all electrons and scalar relativity (X2C).", "structures": "Shapes, conformers and spins were searched with the learned potential OrbMol-v2. The lowest few of each spin were then relaxed in PBE0-D3(BJ), which also gave the harmonic vibrations. That used x2c-TZVPPall on C and H, and the energies' basis on other atoms.", "energies": "Single points on those structures, each with a search for lower electronic states, in x2c-TZVPPall (quadruple zeta from K on) with added diffuse functions, and with no counterpoise correction. Open shells are unrestricted, and so is a singlet where that lowers it. Each species has the spin that is lowest in ωB97M-V, which is the main method. ωB97M(2) is a double hybrid.", "CCSD(T)": "On restricted Hartree–Fock orbitals, in x2c-TZVPPall, plus MP2's change on going to x2c-QZVPPall with added diffuse functions. Hf to Hg instead have cc-pwCVTZ-PP and cc-pwCVQZ-PP, with core potentials. The valence is correlated, with any shells just under it, and the rest is frozen. It isn't extrapolated to a complete basis.", "thermal_terms": "An ideal gas at 1 bar, of rigid rotors with PBE0-D3(BJ)'s unscaled harmonic vibrations. The entropy of modes under about 100 cm⁻¹ is damped by Grimme's formula. Only one conformer counts, so entropies and free energies of floppy molecules are rough. All the methods share these terms, and the spin–orbit shift.", "charges_and_bond_orders": "Intrinsic charges and spin populations come from the DFT code's own form of intrinsic atomic orbitals, and bond orders are Wiberg–Mayer indices in similar orbitals.", "spin_orbit_coupling": "Only degenerate radicals' first-order lowering is counted, from their PBE0 orbitals, or for a free atom from the DFT code's built-in PBE atom."}, "check_against_measurements": "This reaction counts as unchecked, as the check had too few cases like it. On 36 measured main-group bond enthalpies (nearly all to H, halogens or alkyls, and none of them to Ga or In), ωB97M-V is off by a mean of 10 kJ/mol (3.1%), and passes the marks that were set beforehand.", "check_of_the_search": "Of 139 random reactions that were searched again, with 2.5 times the effort and other random starts, 0 of 263 species and 2 of 32 saddles came out over 4 kJ/mol lower. The largest fall in a barrier was 41 kJ/mol (13%). The reaction enthalpies moved by a mean of 0.1 kJ/mol (0.04%). That leaves out 1 whose repeat hadn't ended.", "products_less_reactants": {"enthalpy_at_298_K_kJ_per_mol": {"ωB97M-V": 363.9, "PBE0-D3(BJ)": 350.1, "r²SCAN-D4": 333.5, "ωB97M(2)": 367.9, "CCSD(T)": 362.0}, "agreement": "The 5 values agree on its sign. They span 34 kJ/mol, or 9% of ωB97M-V's.", "its_parts_kJ_per_mol": {"ωB97M-V electronic energy": 382.0, "spin–orbit shift": 0.0, "PBE0-D3(BJ) zero-point energy": -23.4, "heating to 298 K": 5.4}, "PBE0-D3(BJ)_entropy_at_298_K_J_per_mol_K": 195, "ωB97M-V_Gibbs_energy_at_1_bar_kJ_per_mol": {"298 K": 306, "500 K": 266, "700 K": 227}, "D3(BJ)_dispersion's_part_of_PBE0's_value_kJ_per_mol": 14.8}, "the_broken_bond_in_PBE0-D3(BJ)": {"ligand": "Cp", "binds": "by 1 of its 5 possible donor atoms", "distances_Å": {"B–C": [1.611, 2.221, 2.571, 3.075, 3.247]}, "sum_of_those_bonds'_orders": 1.15, "relaxed_force_constant_N_per_m": 258, "ligand's_intrinsic_charge_e": -0.13, "ligand's_Bader_charge_e": -0.62, "electronic_energy_to_part_the_unrelaxed_fragments_kJ_per_mol": 425, "their_relaxation_afterwards_kJ_per_mol": {"the rest": -6, "the ligand": -51}}, "ceilings_on_the_rate": {"method": "A rough ceiling, as no path was searched: the equilibrium constant, times the rate at which the two products would rejoin if every collision of hard spheres 5 Å across did so, and at most kT/h. A barrier to rejoining, a change of spin or the need to line up makes the real rate lower, perhaps by powers of ten. It's the forward rate alone, in the high-pressure limit, so a small molecule at a reactor's pressure can be far slower, and a surface far faster. The rates aren't checked against measurements, and an error of 10 kJ/mol changes one 8-fold at 300 °C. The methods share their entropies, whose error can be tenfold too, and isn't in the spread.", "200 °C": {"log10_of_the_rate_per_s": {"PBE0-D3(BJ)": -18.6, "r²SCAN-D4": -16.7, "ωB97M(2)": -20.5, "CCSD(T)": -19.9}, "spread_across_methods_in_powers_of_ten": 3.8, "in_ωB97M-V": {"set_by": "the products' parting", "ΔH_kJ_per_mol": 364}}, "300 °C": {"log10_of_the_rate_per_s": {"PBE0-D3(BJ)": -11.8, "r²SCAN-D4": -10.3, "ωB97M(2)": -13.5, "CCSD(T)": -12.9}, "spread_across_methods_in_powers_of_ten": 3.1, "in_ωB97M-V": {"set_by": "the products' parting", "ΔH_kJ_per_mol": 364}}, "400 °C": {"log10_of_the_rate_per_s": {"PBE0-D3(BJ)": -7.1, "r²SCAN-D4": -5.9, "ωB97M(2)": -8.5, "CCSD(T)": -8.1}, "spread_across_methods_in_powers_of_ten": 2.7, "in_ωB97M-V": {"set_by": "the products' parting", "ΔH_kJ_per_mol": 363, "log10_of_the_prefactor_of_exp(−ΔH/RT)_per_s": 20.0}}}, "species": [{"species": "BCpMe2", "name": "(cyclopentadienyl)dimethylborane", "formula": "C7H11B", "spin": "singlet", "starts_relaxed": {"by the learned potential": 32, "by DFT, until clearly higher": 1}, "in_PBE0-D3(BJ)": {"bonds_to_the_centre": [{"ligand": "Cp", "count": 1, "binds": "by 1 of its 5 possible donor atoms", "distances_Å": {"B–C": [1.611, 2.221, 2.571, 3.075, 3.247]}, "sum_of_those_bonds'_orders": 1.15, "relaxed_force_constant_N_per_m": 258, "ligand's_intrinsic_charge_e": -0.13}, {"ligand": "Me", "count": 2, "distances_Å": {"B–C": 1.562}, "bond_order": 1.04, "relaxed_force_constant_N_per_m": 373, "ligand's_intrinsic_charge_e": -0.12}], "angles_degrees": {"C–B–C": [121], "C–B–Cp": [117, 123]}, "centre's_charge_e": {"intrinsic": 0.38, "Bader": 1.96}, "dipole_moment_D": 0.42, "highest_filled_level_eV": -6.46, "orbital_gap_eV": 5.52, "zero_point_energy_kJ_per_mol": 422.1, "entropy_at_298_K_J_per_mol_K": 382, "strongest_harmonic_infrared_bands_[cm⁻¹,km/mol]": [[781, 105], [989, 54], [1126, 153], [1322, 48], [1338, 127]], "atoms_Å": "B 0.000 0.000 0.000; C 3.018 -0.122 -0.579; C 1.937 0.647 -0.875; C 1.230 0.963 0.394; C 2.097 0.398 1.432; C 3.123 -0.268 0.847; H 3.698 -0.555 -1.300; H 1.611 0.957 -1.857; H 0.876 1.986 0.522; H 1.886 0.448 2.491; H 3.883 -0.845 1.357; C -0.013 -1.527 0.328; H 0.970 -1.945 0.548; H -0.629 -1.673 1.225; H -0.491 -2.112 -0.461; C -1.241 0.687 -0.671; H -1.778 0.035 -1.363; H -1.013 1.632 -1.170; H -1.950 0.928 0.133"}}, {"species": "BMe2", "name": "dimethylboron", "formula": "C2H6B", "spin": "doublet", "⟨S²⟩_in_ωB97M-V": 0.751, "starts_relaxed": {"by the learned potential": 16, "by DFT, until clearly higher": 1}, "in_PBE0-D3(BJ)": {"bonds_to_the_centre": [{"ligand": "Me", "count": 2, "distances_Å": {"B–C": 1.544}, "bond_order": 1.09, "relaxed_force_constant_N_per_m": 382, "ligand's_intrinsic_charge_e": -0.12}], "angles_degrees": {"C–B–C": [129]}, "centre's_charge_e": {"intrinsic": 0.25, "Bader": 1.37}, "centre's_intrinsic_spin_population": 0.91, "dipole_moment_D": 1.06, "highest_filled_level_eV": -4.94, "orbital_gap_eV": 4.09, "zero_point_energy_kJ_per_mol": 193.3, "entropy_at_298_K_J_per_mol_K": 291, "strongest_harmonic_infrared_bands_[cm⁻¹,km/mol]": [[1009, 20], [1174, 29], [1328, 125], [1450, 16], [3056, 39]], "atoms_Å": "B 0.000 0.000 0.000; C -0.591 -1.391 -0.316; H -1.678 -1.278 -0.183; H -0.285 -2.186 0.365; H -0.435 -1.714 -1.353; C 0.295 1.178 -0.953; H -0.325 1.179 -1.859; H 1.333 1.023 -1.287; H 0.269 2.165 -0.491"}}, {"species": "Cp", "name": "cyclopentadienyl radical", "formula": "C5H5", "smiles": "[CH]1C=CC=C1", "spin": "doublet", "⟨S²⟩_in_ωB97M-V": 0.767}], "run_times": ["search over shapes, conformers and spins, with the learned potential OrbMol-v2, 3 runs (9 to 19 atoms): 20 to 78 s each on 4 vCPUs (AMD EPYC).", "PBE0-D3(BJ) relaxations and vibrations, in the DFT code (19 atoms): 88 s on 8 vCPUs (AMD EPYC).", "single points in four functionals, with PBE0's charges and bond orders, in the DFT code (19 atoms): 103 s on 8 vCPUs (AMD EPYC).", "PBE0-D3(BJ) relaxations and vibrations, in the DFT code, 2 runs (9 to 10 atoms): 28 to 55 s each on 4 vCPUs (AMD EPYC).", "single points in four functionals, with PBE0's charges and bond orders, in the DFT code, 2 runs (9 to 10 atoms): 54 to 56 s each on 4 vCPUs (AMD EPYC).", "CCSD(T) in a triple-zeta basis, and MP2 in a quadruple-zeta one, in the DFT code (19 atoms): 214 s on 16 vCPUs (AMD EPYC).", "CCSD(T) in a triple-zeta basis, and MP2 in a quadruple-zeta one, in the DFT code, 2 runs (9 to 10 atoms): 32 to 66 s each on 8 vCPUs (AMD EPYC).", "PBE0-D3(BJ) single points of the two unrelaxed fragments, in the DFT code (9 atoms): 12 s on 4 vCPUs (AMD EPYC)."]}